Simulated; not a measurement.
{"formula": "LaCoAl", "space_group": "Pnma", "property": "relaxed structure and formation energy", "method": {"name": "r²SCAN", "program": "dft", "known_error": "On magnetic metals in our tests, it missed measured formation enthalpies by 0.08 eV per atom and volumes by 2% on average. Its competing phases and elements may have used any of our builds. Put on one zero, their energies agreed within 0.13 meV per atom in nine of ten, but about one magnetic run in fifty ended in another state."}, "notes": ["A learned potential took the relaxation's first steps, and DFT finished it. No distortion of lower symmetry was looked for, except any that an order of spins or orbitals brings, so the crystal may be unstable against one.", "The hull is built from a list of measured and predicted phases of these elements, in the same method. Most of those were relaxed by a learned potential and then loosely by DFT, which in a few left the potential's cell as it was.", "In our tests the cohesive energies of 22 transition metals missed by 0.4 eV per atom on average, and a compound carries its elements' errors in proportion.", "The states at the Fermi level are averaged over about 0.1 eV.", "The formation energy is relative to double hcp La, ferromagnetic fcc Co (lower in r²SCAN than its usual form) and fcc Al.", "r²SCAN puts the magnetic metals Cr, Fe and Co too low in energy beside many of their compounds, so one that has been made can seem unstable, most of all where that element is among its competing phases. In our tests, the formation energies of CoSb, Co₂P, Zr₂Co, HfCo₂, FeGe, FeSi and Cr₃Si lay about 0.1 to 0.2 eV per atom above measured ones, but those of Pt's alloys with Cr or Fe (CrPt₃, FePt, FePt₃ and Fe₃Pt) lay about as far below."], "caution": "Some of these results are doubtful; see the notes after them.", "structure": {"cell": {"a": 6.877, "b": 4.185, "c": 8.06}, "sites": [["La", "4c", 0.0423, 0.25, 0.1747], ["Co", "4c", 0.2721, 0.25, 0.8758], ["Al", "4c", 0.123, 0.25, 0.5546]], "relaxed_in": "r²SCAN", "before_relaxation": {"source": "a calculated one from the Alexandria database", "space_group": "Pnma", "cell": {"a": 6.956, "b": 4.143, "c": 8.161}, "sites": [["La", "4c", 0.0397, 0.25, 0.1776], ["Co", "4c", 0.2734, 0.25, 0.8751], ["Al", "4c", 0.1268, 0.25, 0.5545]]}}, "values": {"formation_energy_eV_per_atom": -0.229, "energy_above_hull_meV_per_atom": 140, "cohesive_energy_eV_per_atom": 4.31, "band_gap_eV": 0.0, "states_at_fermi_level_per_eV_per_atom": 0.68, "unenhanced_sommerfeld_coefficient_mJ_per_K2_per_mol_of_atoms": 1.59, "density_g_per_cm3": 6.44, "volume_Å3_per_atom": 19.33, "magnetic_order": "antiferromagnetic", "kind_of_order_is_decided_in_this_method": false, "net_moment_μB_per_formula_unit": 0.0, "dimensions_of_bonding": 3, "is_polar": false, "nearest_neighbours_Å": {"Co–Al": 2.48, "La–Co": 2.88}, "neighbours": {"La": "5 Co (1 at 2.88, 2 at 2.94 and 2 at 3.04 Å), 6 Al at 3.11 to 3.42 Å and 4 La (2 at 3.56 and 2 at 3.65 Å)", "Co": "4 Al (1 at 2.48, 2 at 2.64 and 1 at 2.78 Å) and 5 La (1 at 2.88, 2 at 2.94 and 2 at 3.04 Å)", "Al": "4 Co (1 at 2.48, 2 at 2.64 and 1 at 2.78 Å), 2 Al at 2.83 Å and 6 La at 3.11 to 3.42 Å [distorted cuboctahedron]"}, "shortest_distances_of_other_pairs_Å": {"Co–Co": 3.99}, "lowest_mixture_of_other_formulas": [{"formula": "CoAl", "space_group": "Pm-3m", "share_of_atoms": 0.571, "formation_energy_eV_per_atom": -0.537, "structure_is_from": "the Materials Project"}, {"formula": "La4Co", "space_group": "I4_1/amd", "share_of_atoms": 0.238, "formation_energy_eV_per_atom": -0.05, "structure_is_from": "Alexandria"}, {"formula": "La3Al", "space_group": "P6_3/mmc", "share_of_atoms": 0.191, "formation_energy_eV_per_atom": -0.259, "structure_is_from": "the Materials Project"}], "energy_above_that_mixture_meV_per_atom": 140}, "notes_on_the_results": {"notes": ["Another structure of this formula, one built by analogy with a form of CeCoAl, in space group C2/m, lies 87 meV per atom below the crystal. That structure has a formation energy of −0.316 eV per atom and 20.2 Å³ per atom, and is listed with 6 atoms in its primitive cell. On its own mesh of k-points, that structure's gap is zero in r²SCAN.", "The magnetic order is undecided, since the lowest states are too close to rank with confidence. Only some starts reach its moments, and DFT often gives such a metal moments that the real one lacks, so this one's may not be real."]}, "run_times": {"relaxation_and_ground_state": ["The learned potential PET-OMat, first guess at the structure, which DFT may not use (12 atoms): 6 s on 4 vCPUs (Intel Xeon).", "r²SCAN single point, 11 runs (12 atoms): from 15 s (144 k-points, light settings) to 98 s (144 k-points, spin-polarised, light settings) on 4 vCPUs (Intel Xeon), summing to 7.3 min.", "r²SCAN single point, 11 runs: from 11 s (12 atoms, 144 k-points, spin-polarised, light settings) to 52 s (24 atoms, 192 k-points, spin-polarised) on 16 vCPUs, summing to 4.0 min.", "r²SCAN relaxation, 2 runs (12 atoms, 168 k-points): 9 s (2 steps) and 11 s (6 steps) on 16 vCPUs (Intel Xeon).", "r²SCAN single point with band energies (24 atoms, 192 k-points, bands at 160 k-points, spin-polarised): 2.5 min on 16 vCPUs (Intel Xeon).", "Together these used 2.3 vCPU-hours."]}}